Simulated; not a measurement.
{"film": "amorphous In–Ga–Sn oxide (In:Ga:Sn = 1:1:1)", "defect": "an oxygen vacancy", "series": "Oxygen vacancies in amorphous In–Ga–Sn oxide (In:Ga:Sn = 1:1:1), from site to site", "method": "Plane-wave PAW DFT in our DFT code, at the one k-point (¼, ¼, ¼) and at the film's own fixed lattice. r²SCAN found the structures, with the middle of a smooth cutoff at 330 eV in the searches and then at 540 eV. HSE06, DD-PBE0 and HISS are single points at those structures, at 510 eV. DD-PBE0 has 1/ε∞ = 0.269 of exact exchange, by the film's calculated ε∞, and HISS is a double range-separated hybrid. An even number of electrons was relaxed without spin, and then tested for a lower magnetic state in r²SCAN, but in the hybrids only at saddles with a narrow gap. \"HSE06, relaxed\" is no single point, but has each structure converged again in HSE06. At each charge DFT relaxed starting structures about the site, and for a full shell that stayed there a learned potential proposed more. The lowest form at the site was taken, which needn't be the lowest in the cell. Where hops were searched, it then settled, step by step, into any lower minimum that it reaches with its electrons kept, either over less than 0.2 eV or, if that minimum is no hop away, by a way no higher than its lowest hop. Values are for the settled form unless they say otherwise. A vacancy lies at that O site of the perfect film which is left over when all O are matched to those by the least movement, so it can move while trapped electrons stay on some of the same metals. An ionised one often settles at another site, and its main level then includes that move. Annealing, which wasn't done, would let an ionised one find lower sites and the glass close up further about it, and so raise its levels. Where no other start held two electrons, some moved metals or an O by 1 to 3 Å to make room for them, and how fast such a form arises is unknown. A formation energy has the Fermi level at the conduction edge, counts O from ½O₂ and H from ½H₂ at rest, and has Kumagai and Oba's correction for a charge's images. A level (q/q′) is the Fermi level at which those charges tie. Levels are counted from the same method's conduction edge in the perfect cell, with its atoms at rest, so a negative one is in the gap and a positive one in the band. That edge is at Γ, from a 2×2×2 mesh. Electrons that spread over more than a quarter of the atoms are the band's, and give no value. Atoms' shares and charges, lengths and harmonic wavenumbers are r²SCAN's. A free energy adds the ideal gas and three modes for each atom that comes or goes, and no other change in the film's vibrations or edges. To see whether the glass itself had relaxed, each full shell's form was undone, with any missing O put back in the best of up to 25 holes. A form one hop away wasn't, and may include such a gain. It's the end of one of the lowest few hops, and others may end lower. A metal counts as bonded to O and to H within 2.65 and 2.45 Å for In, 2.35 and 2.2 Å for Ga and 2.6 and 2.35 Å for Sn. A bond to O is broken or made if it passes that by 0.15 Å on both sides. Coordinates are in Å from the O, the vacant site, the H or the middle of two H.", "film's_making": "The film is modelled by 6 cubic and periodic cells of 152 atoms, with no surface and no hydrogen of their own. They're fully oxidised (In at +3, Ga at +3, Sn at +4), so no cation dopes them, and they have no carriers. A learned potential cooled each from a melt, at 30 K/ps from 1,900 to 700 K, at no pressure. Its cations began mixed at random, and cells so small can't show whether they would separate. r²SCAN relaxed the cells to zero pressure, though a cube keeps a shear stress, mostly of 1 to 2 GPa, and aged them: it put a vacancy (neutral, and +2) or a proton at each O, or a hydride beside each metal atom, relaxed, undid that and relaxed again, and kept forms that were over 0.04 eV lower with no O–O or metal–metal bond. A wider search can still find lower ones. A sputtered or ALD film isn't made so, and its structure may differ.", "known_errors": "A random sample of defects was repeated, across some tens of amorphous oxides of In or Sn with various other cations. At the same structures, 34 r²SCAN levels differed in VASP by 0.03 eV, and 70 formation energies by 0.05 (root mean squares; 2 and 4% of the gap). From each method's conduction edge, 136 levels lay on average 0.53 eV higher in r²SCAN than in the RPA with G₀W₀'s edge, and 0.38 higher in HSE06 (20 and 14% of G₀W₀'s gap). DD-PBE0's and HISS's differed from the RPA's by 2 and 4% of it (root mean squares), though their gaps are 19 and 23% wider. None of those was a one-electron level, or that of a hydroxyl's own search. The following tests are of the same methods in amorphous In–Ga–Zn oxides, and not in this film. At 34 sites r²SCAN's search was repeated with twice the effort and another seed. Of their 60 forms, 49 kept their energy within 0.05 eV. Seven came out lower, by up to 0.4 eV (about 30% of r²SCAN's gap), and four higher, by up to 0.75. Forms in five compositions were relaxed again in cells eight times as large, in r²SCAN at the lower cutoff and with no new search. Some bare vacancies then gave their electrons to the band, and fell by 0.4 to 1.5 eV (30% of r²SCAN's gap or more), so the small cell can hold forms that a film wouldn't. They were all three neutral ones whose filled level lay within 0.3 eV of the conduction edge, three of 13 from there to 0.7, and seven of nine at +1 within 0.6, but none of 13 deeper forms. With electrons kept at the defect, 39 levels moved by 0.05 eV (root mean square; 4% of that gap), and 81 formation energies by 0.06, but 20 others, in which more than five atoms move over 0.5 Å, by 0.18 (15%). Where the ionised vacancy barely stays at its site, how far it settles depends on the search. ", "lab_check": "Nothing that this method gives for defects in this film has been checked against measurements. Against six measured amorphous oxides with Sn or Mg, HSE06's gaps were on average 31% too narrow, and HISS's and DD-PBE0's 12 and 15% off (root mean squares). What follows is of the same method in oxides of In, Ga and Zn alone. We found no measured thermodynamic level or formation energy of this defect in an amorphous film, so those and their trends with composition are unchecked. In crystalline ZnO, each method makes the vacancy deep, with no stable +1 charge, as is observed. Its filled level's depth there was 32% (1.0 eV) less than its absorption peak's energy in HSE06, which misses our bar of 0.8 eV, and 9 to 11% less in DD-PBE0 and HISS. With no bar set, 53 neutral vacancies' filled levels in amorphous InGaZnO₄ were compared with the mean optical depths of states in two sorts of transistor, which were put down to vacancies only by comparison with DFT. On average HSE06's were 17 and 31% too shallow, DD-PBE0's 36 and 13% too deep, and HISS's within 15%. HSE06's gap of amorphous InGaZnO₄ is 21% under measured ones, and DD-PBE0's and HISS's are 8 to 9% over.", "cell": {"atoms": "In19 Ga19 Sn19 O95", "side_Å": 12.48, "film's_density_g/cm³": 6.24}, "site": "cell 3, site 88 (In2Sn2), an O that was chosen at random, apart from its cell's others", "that_O_in_the_perfect_film": {"its_metals_(and_how_many_O_each_has)": "Sn at 2.10 Å (6 O), Sn at 2.10 Å (6 O), In at 2.23 Å (6 O), In at 2.31 Å (6 O)", "Bader_charge_e": -1.31, "electron's_potential_energy_over_the_mean_at_O_eV": -0.44, "atoms_within_3.5_Å_xyz": "O 0.00 0.00 0.00; Sn 1.26 -1.57 0.59; Sn -1.90 -0.83 -0.33; In 0.60 2.04 0.70; In 0.22 0.73 -2.18; O -0.63 -2.42 0.35; O 1.77 1.66 -0.95; O -0.77 2.44 -1.00; O -1.20 -0.82 -2.35; O 1.08 -1.09 2.59; O -2.54 -0.52 1.64; O 3.05 -0.43 0.52; O -1.27 2.25 1.81; O -3.02 0.78 -0.98; O 2.05 1.60 2.19; O 2.10 -2.56 -1.03"}, "cell's_gap_eV": {"r²SCAN": 1.54, "HSE06": 2.57, "DD-PBE0": 3.46, "HISS": 3.57, "HSE06, relaxed": 2.61}, "calculated_static_permittivity_in_the_correction": 13.7, "charges": [{"charge": "+2", "starting_structures": "29, of which 3 went to another place or bonding", "has_settled_at_another_O_site": {"its_metals_(and_how_many_O_each_has)": "Sn at 1.92 Å (5 O), In at 2.06 Å (6 O), In at 2.18 Å (6 O)", "Bader_charge_e": -1.28, "electron's_potential_energy_over_the_mean_at_O_eV": 0.27}, "from_the_chosen_site_Å": 2.6, "film's_change": {"furthest_move": "O by 2.44 Å", "move_over_0.5_Å": "4 O and 1 In", "bonds_broken": "3 In–O and 1 Sn–O", "bonds_made": "2 In–O, 1 Ga–O and 3 Sn–O"}, "atoms_within_3.5_Å_xyz": "Sn 1.75 -0.97 -0.18; In -1.30 0.41 1.70; O 0.26 -1.75 -1.30; In -1.68 -1.01 -1.41; O -1.66 -1.56 0.89; O 1.86 0.60 -1.48; O -2.48 0.77 -0.04; O -1.04 0.79 -2.25; O -0.44 2.68 -0.09; O 1.26 -2.03 1.44; Ga -1.81 2.15 -1.11; O 0.25 -0.03 3.06; O 2.87 0.31 1.21; Sn 0.75 0.75 -3.21", "formation_energy_eV": {"r²SCAN": 2.78, "HSE06": 3.07, "DD-PBE0": 3.89, "HISS": 4.43, "HSE06, relaxed": 3.1}, "of_which_the_images'_correction_in_r²SCAN_eV": 0.4, "a_lower_form_one_hop_away": {"hop": "the vacancy moves", "barrier_in_r²SCAN_eV": 0.63, "formation_energy_eV": {"r²SCAN": 2.15, "HSE06": 2.29, "DD-PBE0": 3.09, "HISS": 3.45, "HSE06, relaxed": 2.35}}, "formation_energy_at_the_chosen_site,_before_it_settles_eV": {"r²SCAN": 3.29, "HSE06": 3.63, "DD-PBE0": 4.47, "HISS": 5.06, "HSE06, relaxed": 3.71}}, {"charge": "+1", "starting_structures": "3, of which 2 gave electrons to the conduction band", "trapped_electrons": {"of_the_highest_filled_level": "Sn with 5 O has 27% (and gains 0.56 e)"}, "film's_change": {"furthest_move": "O by 1.26 Å", "move_over_0.5_Å": "6 O and 1 Ga", "bonds_broken": "1 In–O and 1 Ga–O", "bonds_made": "2 Ga–O and 2 Sn–O"}, "trapped_electrons'_Kohn–Sham_level_eV": {"r²SCAN": -0.58, "HSE06": -1.09, "DD-PBE0": -1.89, "HISS": -1.67, "HSE06, relaxed": -1.19}, "formation_energy_eV": {"r²SCAN": 3.6, "HSE06": 3.81, "DD-PBE0": 4.3, "HISS": 5.05, "HSE06, relaxed": 3.81}, "of_which_the_images'_correction_in_r²SCAN_eV": 0.13}, {"charge": "0", "starting_structures": "86, of which 56 gave electrons to the conduction band and 13 went to another place or bonding", "trapped_electrons": {"of_the_highest_filled_level": "Sn with 4 O has 25% (and gains 0.87 e), In with 5 O has 9% (and gains 0.24 e)", "closest_of_those_metals": "Sn–In at 2.97 Å, against 3.56 in the perfect film"}, "has_settled_at_another_O_site": {"its_metals_(and_how_many_O_each_has)": "Sn at 1.92 Å (5 O), In at 2.06 Å (6 O), In at 2.18 Å (6 O)", "Bader_charge_e": -1.28, "electron's_potential_energy_over_the_mean_at_O_eV": 0.27}, "from_the_chosen_site_Å": 2.6, "film's_change": {"furthest_move": "O by 2.46 Å", "move_over_0.5_Å": "1 O", "bonds_broken": "1 Sn–O", "bonds_made": "2 Sn–O"}, "atoms_within_3.5_Å_xyz": "Sn 1.43 -0.51 0.09; In -0.99 0.42 1.53; In -1.71 -0.96 -1.35; O -1.65 -1.63 0.80; O 1.86 0.72 -1.60; O -2.45 0.77 -0.08; O -1.02 0.80 -2.27; O -0.44 2.80 -0.18; O 1.25 -2.08 1.53; Ga -1.79 2.15 -1.15; O -0.26 -2.15 -2.20; O 0.32 -0.05 3.15; O 2.94 0.49 1.24; O 2.71 -1.80 -0.77; Sn 0.75 0.76 -3.29", "trapped_electrons'_Kohn–Sham_level_eV": {"r²SCAN": -0.99, "HSE06": -1.61, "DD-PBE0": -2.42, "HISS": -2.23, "HSE06, relaxed": -1.65}, "formation_energy_eV": {"r²SCAN": 2.42, "HSE06": 2.25, "DD-PBE0": 2.31, "HISS": 2.74, "HSE06, relaxed": 2.25}, "formation_energy_at_the_chosen_site,_before_it_settles_eV": {"r²SCAN": 3.49, "HSE06": 3.41, "DD-PBE0": 3.51, "HISS": 4.22, "HSE06, relaxed": 3.39}}], "level_(+2/0)_from_the_conduction_edge_eV": {"r²SCAN": -0.18, "HSE06": -0.41, "DD-PBE0": -0.79, "HISS": -0.84, "HSE06, relaxed": -0.42}, "that_level_with_the_lower_forms_one_hop_away_eV": {"r²SCAN": 0.13, "HSE06": -0.02, "DD-PBE0": -0.39, "HISS": -0.35, "HSE06, relaxed": -0.05}, "stable_charge_at_the_conduction_edge,_before_any_hop": {"r²SCAN": "0", "HSE06": "0", "DD-PBE0": "0", "HISS": "0", "HSE06, relaxed": "0"}, "those_methods_agree_on_it": true, "levels_with_every_charge_at_the_chosen_site_eV": {"(+2/0)": {"r²SCAN": 0.1, "HSE06": -0.11, "DD-PBE0": -0.48, "HISS": -0.42, "HSE06, relaxed": -0.16}, "(+2/+1)": {"r²SCAN": 0.32, "HSE06": 0.18, "DD-PBE0": -0.17, "HISS": -0.01, "HSE06, relaxed": 0.11}, "(+1/0)": {"r²SCAN": -0.11, "HSE06": -0.4, "DD-PBE0": -0.78, "HISS": -0.83, "HSE06, relaxed": -0.42}}, "correlation_energy_U_there,_the_second_electron's_level_less_the_first's_eV": {"r²SCAN": -0.43, "HSE06": -0.58, "DD-PBE0": -0.61, "HISS": -0.83, "HSE06, relaxed": -0.53}, "notes": ["At charge +1, in r²SCAN, the highest filled level lies over the conduction edge or within 0.6 eV of it, so in a larger cell the band may take its electrons.", "At charge 0, the first starts gave no form, so further ones moved metals or an O by 1 to 3 Å, and how fast this one arises is unknown.", "In r²SCAN, the other charge is the stable one after that hop."], "note_on_the_runs": "A run of rough relaxations has up to four, with the time of all and the steps of the longest.", "run_times": ["rough r²SCAN relaxations of a search, in our DFT code, 51 runs (151 to 152 atoms): 71 to 2,223 s each on 4 vCPUs (AMD EPYC, AMD EPYC 9755, Intel Xeon).", "relaxations with a learned potential, and not DFT, 2 runs (151 atoms): 4 to 6 s each on one shared H100.", "r²SCAN relaxation and single point, in our DFT code, 7 runs (151 to 152 atoms): 137 to 521 s each on 8 vCPUs (AMD EPYC, AMD EPYC 9755, Intel Xeon).", "single points in HSE06, DD-PBE0, HISS, with the search for lower states, in our DFT code, 6 runs (151 to 152 atoms): 36 to 121 s each on one H100.", "HSE06 relaxation and single point, in our DFT code, 6 runs (151 to 152 atoms): 22 to 56 s each on one H100.", "the molecule O₂ in each method, in our DFT code (2 atoms): 188 s on 8 vCPUs (Intel Xeon).", "r²SCAN force constants by finite differences, in our DFT code (152 atoms): 264 s on 8 vCPUs (Intel Xeon).", "single points in r²SCAN, HSE06, DD-PBE0, HISS, with the search for lower states, in our DFT code (152 atoms): 101 s on one H100.", "single points in HSE06, with the search for lower states, in our DFT code (152 atoms): 36 s on one H100."]}